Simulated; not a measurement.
{"formula": "Sr3AlHO4", "space_group": "I4/mcm", "property": "elastic stiffness", "method": {"name": "r²SCAN, from the stresses under strains of about 1% with the atoms relaxed, at 0 K", "program": "dft", "known_error": "In our tests of r²SCAN on semiconductors and insulators without moments, the bulk modulus was typically 6% from the measured one (167 crystals), and the shear modulus 4%, mostly too high (57)."}, "notes": ["The constants are the independent ones, in Voigt's notation, with x along a and y in the plane of a and b.", "The first three moduli are a polycrystal's, as Hill's means of Reuss's and Voigt's bounds, and they give the sound speeds and the Debye temperature. The hydrostatic bulk modulus is a single crystal's, in the limit of zero pressure. The minimum conductivity is Cahill's estimate of what vibrations alone would carry in the same solid fully disordered, at high temperature, and isn't the crystal's.", "An elastically stable crystal can still have unstable vibrations.", "The remaining notes are on the crystal's structure and ground state.", "The gap in r²SCAN is typically 20 to 30% too narrow, by our tests."], "values": {"bulk_modulus_GPa": 93.1, "shear_modulus_GPa": 60.3, "young_modulus_GPa": 149, "poisson_ratio": 0.23, "elastically_stable": true, "elastic_constants_GPa": {"C11": 142, "C12": 56.5, "C13": 61.3, "C33": 209, "C44": 71.7, "C66": 59.8}, "density_g_per_cm3": 4.65, "hydrostatic_bulk_modulus_GPa": 91.6, "bulk_modulus_bounds_GPa": [91.6, 94.6], "shear_modulus_bounds_GPa": [59.1, 61.6], "universal_anisotropy_index": 0.25, "bulk_over_shear_modulus": 1.54, "young_moduli_along_x_y_z_GPa": [112, 112, 171], "linear_compressibilities_along_x_y_z_per_TPa": [4.34, 4.34, 2.25], "longitudinal_sound_speed_km_per_s": 6.11, "transverse_sound_speed_km_per_s": 3.6, "mean_sound_speed_km_per_s": 3.99, "debye_temperature_K": 492, "minimum_lattice_thermal_conductivity_W_per_m_K": 1.3}, "structure": {"cell": {"a": 6.735, "c": 11.178}, "sites": [["Sr", "4a", 0, 0, 0.25], ["Sr", "8h", 0.1681, 0.6681, 0], ["Al", "4b", 0, 0.5, 0.25], ["O", "16l", 0.1428, 0.6428, 0.3518], ["H", "4c", 0, 0, 0]], "relaxed_in": "r²SCAN", "starting_structure": "a calculated one from the Open Quantum Materials Database"}, "ground_state": {"method": "r²SCAN", "program": "dft", "energy_above_hull_meV_per_atom": 0, "magnetic_order": "none"}, "run_times": {"this_property": ["r²SCAN relaxation in a fixed cell for the elastic constants, 5 runs (18 atoms, 75 k-points): from 7 s (1 step) to 16 s (5 steps) on 16 vCPUs (AMD EPYC), summing to 57 s."]}}